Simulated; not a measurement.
{"formula": "B6P", "space_group": "R-3m", "property": "relaxed structure and ground state", "method": {"name": "r²SCAN+D4", "program": "dft", "in_general": "The crystal is relaxed with density functional theory in a plane-wave PAW code, using r²SCAN+D4, with spin. That is r²SCAN, a meta-GGA functional, with the D4 correction for dispersion forces. DFT starts from a learned potential's guess (PET-MAD or PET-OMat) where that lies near the starting structure, and from the starting structure too where the guess goes far. A few collinear magnetic orders are tried wherever a moment survives, and the relaxation keeps the starting symmetry unless such an order lowers it. All this is at 0 K, for perfectly ordered crystals, without zero-point energy, spin–orbit coupling or a Hubbard U. D4 adds an attraction between pairs of atoms, whose strength goes by their elements, their numbers of neighbours and their estimated charges, and a term for triples. For many elements the pairs' strength can change abruptly with the number of neighbours, which put steps of up to 40 meV per atom in the energies of their measured crystals as we scaled the cells. Such steps turned up with Be, Na, Mg, K, Ca, Cr, Mn, Fe, Co, Ni, Rb, Sr, Tc, Ru, Pd, In, Sn, Cs, Ba, Eu, Re, Os, Tl and Pb, though seldom with some of them. Smaller ones, of up to about 7 meV per atom, also turned up with some of the other elements, most often Mo and W."}, "values": {"volume_Å3_per_atom": 8.65, "density_g_per_cm3": 2.63, "formation_energy_eV_per_atom": -0.328, "band_gap_eV": 2.68, "least_direct_gap_eV": 2.74, "magnetic_order": "none"}, "structure": {"cell": {"a": 5.965, "c": 11.793}, "sites": [["B", "18h", 0.1046, 0.8954, 0.3825], ["B", "18h", 0.1555, 0.8445, 0.5284], ["P", "6c", 0, 0, 0.0949]], "relaxed_in": "r²SCAN+D4", "starting_structure": "a calculated one from the Materials Project", "before_relaxation": {"space_group": "R-3m", "cell": {"a": 5.979, "c": 11.828}, "sites": [["B", "18h", 0.1046, 0.8954, 0.3826], ["B", "18h", 0.1556, 0.8444, 0.5285], ["P", "6c", 0, 0, 0.0947]]}}, "notes_on_the_results": {"notes": ["Relaxed B₆P: space group R-3m, 14 atoms in the primitive cell, 8.65 Å³ per atom, 2.63 g/cm³", "Neighbours: B1 has 6 B at 1.73 to 1.87 Å. B2 has 5 B (2 at 1.74, 2 at 1.77 and 1 at 1.80 Å) and 1 P at 1.91 Å. P has 3 B at 1.91 Å and 1 P at 2.24 Å.", "Formation energy: −0.328 eV per atom, from α-rhombohedral B (space group R-3m) and black P (space group Cmce; measured enthalpies usually start from red P or else from white P, which lies higher).", "Magnetism: no moments survive from a start with parallel spins.", "Band gap (r²SCAN+D4): 2.68 eV, indirect, from the zone-boundary point k = (0, 0, 1.5) to the zone-boundary point k = (0.5, 0, 0.5). The least direct gap is 2.74 eV, at the zone-boundary point k = (0.5, 0, 0.5). Here k is in the reciprocal axes of the conventional cell."]}, "run_times": {"this_calculation": ["r²SCAN+D4 single point, 2 runs (14 atoms): 4 s (7×7×7 k-mesh) and 6 s (80 k-points, spin-polarised) on 4 vCPUs (AMD EPYC).", "r²SCAN+D4 relaxation (14 atoms, 80 k-points, 6 steps): 5 s on 4 vCPUs (AMD EPYC).", "r²SCAN+D4 single point with band energies, 3 runs (14 atoms, 80 k-points): from 3 s (bands at 33 k-points) to 4 s (bands at 74 k-points) on 4 vCPUs (AMD EPYC), summing to 10 s.", "Together these used 1.7 vCPU-minutes."]}}